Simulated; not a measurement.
{"formula": "Ce2AsCl2", "space_group": "P-3m1", "property": "a calculation that gave no result", "of": {"calculation": "relaxation and ground state"}, "method": {"name": "r²SCAN+rVV10", "program": "dft"}, "structure": {"cell": {"a": 4.21, "c": 10.13}, "sites": [["Ce", "2d", "1/3", "2/3", 0.1648], ["As", "1a", 0, 0, 0], ["Cl", "2d", "1/3", "2/3", 0.6767]], "relaxed_in": null, "starting_structure": "a calculated one, made by putting other elements into a structure from the Materials Project or the Crystallography Open Database and relaxing it with the learned potential PET-OMat"}, "notes_on_the_results": {"notes": ["The electrons settled in another state when the bands were calculated."]}, "run_times": {"relaxation_and_ground_state": ["r²SCAN+rVV10 single point, 10 runs (spin-polarised): from 43 s (5 atoms, 288 k-points, light settings) to 2.1 min (5 atoms, 243 k-points, light settings) on 4 vCPUs (Intel Xeon), summing to 14 min.", "r²SCAN+rVV10 single point, 9 runs (10 atoms, spin-polarised): from 37 s (144 k-points, light settings) to 4.8 min (405 k-points) on 16 vCPUs (Intel Xeon), summing to 15 min.", "r²SCAN+rVV10 relaxation, 6 runs (spin-polarised): from 68 s (5 atoms, 144 k-points, 7 steps) to 10 min (10 atoms, 135 k-points, 7 steps) on 16 vCPUs, summing to 20 min.", "r²SCAN+rVV10 relaxation (5 atoms, 144 k-points, spin-polarised, 5 steps): 2.3 min on 4 vCPUs (Intel Xeon).", "r²SCAN+rVV10 relaxation (10 atoms, 405 k-points, spin-polarised, 5 steps): 6.3 min on 32 vCPUs (Intel Xeon).", "r²SCAN+rVV10 single point (5 atoms, 243 k-points, light settings): 9 s on 4 vCPUs (Intel Xeon).", "r²SCAN+rVV10 single point with band energies, 4 runs (10 atoms, 405 k-points, bands at 233 k-points, spin-polarised): 3.3 to 6.8 min each on 16 vCPUs (Intel Xeon), summing to 18 min.", "r²SCAN+rVV10 single point with band energies (10 atoms, 405 k-points, bands at 233 k-points, spin-polarised): 4.1 min on 32 vCPUs (Intel Xeon).", "Together these used 21 vCPU-hours."]}}